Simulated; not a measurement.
{"material": "amorphous SiO₂/largely crystalline HfO₂ with an oxide layer of 50% Ca and 50% La", "family": "dipole layers between amorphous silica and largely crystalline hafnia", "design": {"dopant": "Ca", "codopant": "La", "share": 50}, "added_cations_1e14_per_cm2": {"Ca": 3.63, "La": 3.63}, "method": "Learned potentials made this structure. NEP89 quenched the two films, and PET-MAD relaxed them, and then, with every mass set to 25 u, melted the middle of the stack at 5000 K, held it at 3200 K for 4.5 ps, cooled it to 1400 K in 9 ps and then to 100 K, and relaxed it. r²SCAN at 500 eV (PAW, Γ point, dipole correction) then relaxed it for up to 12 steps, towards 0.12 eV/Å. Atoms tagged 0 stayed where the potentials put them, and those tagged 2 moved as one body. The undoped stacks' and crystalline oxides' values were calculated beforehand in the DFT code, with the same PAW files. A threshold shift is the vacuum step of a blank, which is the same stack with a layer of HfO₂, less this stack's.", "check_against_measurements": "This method missed its check: for six elements, differences between mean shifts were 0.32 V off, where 0.25 was allowed and predicting no change gives 0.44. That supports a large change's direction, and not its size. The other quantities are unchecked. No measured shift was compared for Ca.", "limits": "There is no silicon channel, gate metal or fixed charge, and the layer was put at the interface by hand. The potentials have no explicit long-range electrostatics. PET-MAD's energies favour large dipoles more than r²SCAN's do, so it probably exaggerates differences between layers. The slab's free faces can set its gap. The melt's height is fixed by an assumed volume for each oxide, which the added thickness mostly repeats.", "note": "This is one small glass. Its step scatters from glass to glass by 0.6 to 1.2 V, depending on the layer, so only the mean of many is a prediction. A state's shares are as the DFT code divides it among the atoms, and another division would give other shares.", "zero_of_the_shifts": "The blank only adds HfO₂ to HfO₂, which should shift nothing, yet its vacuum step lies 0.26 ± 0.05 V from that of the stack with no layer, for an unknown cause. So the zero of these shifts is unsure by about that much, and those from the blank were mostly more negative than the measured ones.", "threshold_shift_of_all_cells_V": {"mean": -0.722, "standard_error": 0.076, "cells": 127, "mean_from_the_stack_with_no_layer": -0.454}, "r2SCAN": {"vacuum_step_hafnia_less_silica_eV": -1.369, "slab_gap_eV": 4.155, "highest_filled_state_shares": {"O": 0.94, "Si": 0.04, "Hf": 0.0, "La": 0.0, "Ca": 0.02}, "lowest_empty_state_shares": {"O": 0.4, "Si": 0.03, "Hf": 0.2, "La": 0.35, "Ca": 0.02}, "threshold_shift_V": -0.175, "largest_force_left_eV_per_angstrom": 0.107, "dopants": {"Ca": {"effective_coordination_number": 4.31, "oxygen_bond_angstrom": 2.293, "share_of_its_oxygens_on_Si": 0.53, "share_of_its_oxygens_on_Hf": 0.47}, "La": {"effective_coordination_number": 6.01, "oxygen_bond_angstrom": 2.477, "share_of_its_oxygens_on_Si": 0.48, "share_of_its_oxygens_on_Hf": 0.61}}, "Si_O_Si_bridges": 42, "oxygens_on_one_Si": 12, "O_O_bonds": 0}, "structure_from_the_learned_potentials": {"cell_angstrom": [10.5, 10.5, 29.0], "elements": "O Si Si Si O O O Si O O O O O O O Si O O Si Si O O Si O O Si O O Si O Si O Si O Si O O O Si O O O O O Si Si O O O Si O O O O Si O O Si O O O O O Si O Si O Si Si Si O O O O O Hf O Hf O O Hf Hf Hf Hf Hf O O O Hf O O O O Hf O Hf O O O O O O O O O O O O O Hf O Hf Hf O Hf Hf O O O O Hf Hf O O O Hf O O Hf O Hf Hf Hf O O O Hf O O O O Hf O O La La O Ca Ca O O O O La Ca O O O Ca La O O", "tags": "111010100110101011000100100011101000011111101111011010101000010100111010111121111111212121222221221212221222122122211111211122211122221122122121111111111111111111", "positions_angstrom": [[8.379, 6.464, 16.092], [5.616, 9.513, 10.014], [2.547, 9.864, 13.505], [6.634, 8.382, 7.44], [7.098, 8.838, 15.298], [3.826, 2.789, 8.755], [3.869, 2.13, 11.494], [9.465, 2.589, 8.208], [0.504, 2.255, 7.744], [7.417, 6.658, 13.688], [1.612, 8.245, 9.889], [0.215, 10.23, 7.702], [6.244, 9.133, 11.416], [9.564, 5.928, 6.021], [4.215, 8.682, 9.745], [0.152, 10.073, 6.066], [7.825, 4.545, 11.027], [5.086, 0.525, 9.73], [8.408, 1.641, 5.771], [4.251, 2.934, 7.216], [5.741, 6.997, 7.442], [2.696, 9.452, 11.921], [5.97, 5.375, 7.363], [7.142, 5.053, 6.299], [5.189, 5.171, 11.084], [5.689, 0.572, 6.033], [8.088, 7.968, 6.897], [10.138, 7.206, 8.331], [8.988, 3.347, 11.188], [0.774, 5.771, 13.485], [6.346, 4.335, 10.321], [8.391, 1.663, 7.406], [4.609, 2.022, 10.02], [6.766, 9.087, 8.882], [2.854, 0.858, 6.079], [1.548, 0.157, 5.407], [4.211, 0.313, 5.363], [1.181, 0.833, 9.903], [0.166, 7.458, 9.868], [5.96, 1.516, 12.969], [3.362, 7.025, 11.541], [9.277, 8.558, 14.529], [10.342, 3.909, 11.871], [4.683, 4.481, 6.916], [8.041, 7.478, 14.896], [4.396, 1.894, 13.024], [4.397, 5.64, 13.493], [9.245, 2.558, 9.809], [3.076, 2.492, 6.154], [7.465, 1.909, 13.435], [0.45, 6.07, 10.696], [6.43, 4.784, 8.799], [9.626, 8.332, 10.74], [9.149, 4.119, 7.812], [3.863, 5.56, 11.985], [2.651, 0.53, 7.689], [0.988, 10.153, 13.741], [9.586, 7.378, 6.798], [9.504, 0.503, 5.373], [8.792, 3.213, 5.372], [6.974, 1.133, 5.183], [6.024, 2.78, 10.31], [6.045, 9.573, 6.528], [2.996, 8.354, 10.728], [5.433, 1.809, 7.07], [8.686, 4.574, 6.318], [8.419, 2.184, 12.149], [8.371, 9.899, 15.038], [0.912, 5.167, 11.988], [1.196, 0.878, 8.323], [8.052, 0.454, 13.91], [10.424, 8.464, 5.9], [8.33, 10.316, 19.733], [1.152, 6.888, 16.358], [3.146, 2.864, 17.952], [8.278, 6.556, 18.321], [10.121, 1.237, 22.002], [3.113, 4.115, 19.676], [1.597, 1.219, 16.262], [6.628, 5.289, 17.93], [4.877, 1.346, 18.52], [10.023, 3.952, 19.656], [9.926, 9.151, 19.714], [6.629, 9.238, 19.638], [6.621, 5.016, 23.391], [2.488, 4.683, 11.79], [4.873, 8.968, 23.755], [4.76, 2.639, 20.157], [4.873, 7.6, 22.285], [4.899, 5.11, 19.803], [3.117, 3.766, 21.805], [6.621, 6.484, 21.996], [10.125, 3.766, 21.808], [10.121, 5.015, 23.394], [3.119, 1.237, 22.0], [1.353, 1.594, 18.313], [4.868, 3.719, 23.756], [1.374, 8.965, 23.757], [4.892, 7.799, 20.107], [10.12, 6.485, 22.0], [2.939, 0.345, 18.722], [1.373, 3.718, 23.767], [1.37, 0.908, 23.817], [8.371, 0.911, 23.816], [7.525, 3.122, 14.478], [8.368, 6.163, 23.814], [6.628, 3.764, 21.808], [4.872, 0.909, 23.809], [10.203, 2.762, 18.005], [4.872, 2.35, 22.284], [6.629, 9.013, 21.802], [3.081, 2.438, 15.826], [1.371, 7.6, 22.282], [1.37, 6.161, 23.815], [8.372, 7.602, 22.283], [1.224, 6.588, 18.408], [1.398, 2.582, 20.115], [9.958, 7.932, 18.119], [0.3, 10.438, 18.468], [8.325, 7.78, 20.113], [10.121, 10.262, 23.388], [3.346, 9.175, 19.72], [4.887, 6.561, 16.176], [10.098, 5.377, 17.991], [3.123, 6.486, 22.0], [6.624, 10.265, 23.387], [10.123, 9.014, 21.801], [8.389, 2.672, 20.142], [6.633, 3.935, 19.631], [8.344, 5.159, 19.795], [1.37, 2.352, 22.291], [8.373, 2.354, 22.289], [3.12, 10.261, 23.387], [8.376, 3.72, 23.766], [9.091, 10.49, 16.302], [3.589, 8.285, 17.912], [3.12, 5.014, 23.392], [6.625, 1.236, 21.997], [6.274, 10.418, 17.943], [4.873, 6.162, 23.817], [8.375, 8.968, 23.758], [4.931, 6.531, 18.27], [3.12, 9.013, 21.8], [3.036, 5.666, 18.219], [6.058, 4.936, 14.99], [0.726, 9.354, 16.12], [4.98, 10.386, 20.062], [8.321, 1.325, 18.083], [2.875, 6.412, 14.974], [6.438, 2.617, 18.16], [4.49, 1.126, 16.466], [6.624, 7.848, 18.113], [3.03, 8.828, 14.67], [4.941, 9.303, 16.236], [7.671, 7.538, 11.54], [3.465, 0.723, 13.718], [1.439, 8.07, 19.964], [2.086, 4.18, 15.651], [0.247, 10.248, 11.453], [0.006, 4.868, 15.602], [1.272, 5.133, 19.902], [4.246, 3.031, 14.18]]}, "structure_after_r2SCAN": {"cell_angstrom": [10.5, 10.5, 29.0], "elements": "O Si Si Si O O O Si O O O O O O O Si O O Si Si O O Si O O Si O O Si O Si O Si O Si O O O Si O O O O O Si Si O O O Si O O O O Si O O Si O O O O O Si O Si O Si Si Si O O O O O Hf O Hf O O Hf Hf Hf Hf Hf O O O Hf O O O O Hf O Hf O O O O O O O O O O O O O Hf O Hf Hf O Hf Hf O O O O Hf Hf O O O Hf O O Hf O Hf Hf Hf O O O Hf O O O O Hf O O La La O Ca Ca O O O O La Ca O O O Ca La O O", "tags": "111010100110101011000100100011101000011111101111011010101000010100111010111121111111212121222221221212221222122122211111211122211122221122122121111111111111111111", "positions_angstrom": [[8.024, 6.233, 15.727], [5.574, 9.464, 9.989], [2.333, 9.823, 13.226], [6.634, 8.382, 7.44], [6.86, 8.598, 14.855], [3.826, 2.789, 8.755], [3.816, 2.137, 11.406], [9.465, 2.589, 8.208], [0.504, 2.255, 7.744], [7.268, 6.399, 13.277], [1.621, 8.18, 9.773], [0.215, 10.23, 7.702], [6.212, 9.088, 11.385], [9.564, 5.928, 6.021], [4.245, 8.568, 9.629], [0.152, 10.073, 6.066], [7.731, 4.478, 11.002], [5.004, 0.455, 9.695], [8.408, 1.641, 5.771], [4.251, 2.934, 7.216], [5.741, 6.997, 7.442], [2.856, 9.436, 11.749], [5.97, 5.375, 7.363], [7.142, 5.053, 6.299], [5.026, 5.003, 10.963], [5.689, 0.572, 6.033], [8.088, 7.968, 6.897], [10.138, 7.206, 8.331], [8.885, 3.306, 11.147], [0.609, 5.765, 13.348], [6.266, 4.247, 10.278], [8.391, 1.663, 7.406], [4.587, 1.965, 9.972], [6.766, 9.087, 8.882], [2.854, 0.858, 6.079], [1.548, 0.157, 5.407], [4.211, 0.313, 5.363], [1.141, 0.823, 9.899], [0.143, 7.507, 9.842], [5.838, 1.381, 12.89], [3.289, 6.941, 11.403], [9.078, 8.307, 14.191], [10.22, 3.865, 11.846], [4.683, 4.481, 6.916], [7.816, 7.239, 14.492], [4.281, 1.817, 12.926], [4.222, 5.49, 13.35], [9.223, 2.496, 9.796], [3.076, 2.492, 6.154], [7.368, 1.744, 13.315], [0.276, 6.075, 10.636], [6.43, 4.784, 8.799], [9.59, 8.419, 10.65], [9.149, 4.119, 7.812], [3.722, 5.462, 11.843], [2.651, 0.53, 7.689], [0.756, 10.077, 13.313], [9.586, 7.378, 6.798], [9.504, 0.503, 5.373], [8.792, 3.213, 5.372], [6.974, 1.133, 5.183], [6.036, 2.674, 10.229], [6.045, 9.573, 6.528], [2.996, 8.296, 10.601], [5.433, 1.809, 7.07], [8.686, 4.574, 6.318], [8.337, 2.083, 12.047], [8.157, 9.636, 14.702], [0.772, 5.148, 11.875], [1.196, 0.878, 8.323], [7.972, 0.247, 13.593], [10.424, 8.464, 5.9], [7.992, 10.072, 19.336], [0.849, 6.69, 16.058], [2.791, 2.637, 17.567], [7.919, 6.321, 17.948], [9.748, 0.978, 21.606], [2.748, 3.867, 19.294], [1.261, 0.955, 15.913], [6.251, 5.053, 17.53], [4.527, 1.079, 18.153], [9.651, 3.689, 19.26], [9.569, 8.9, 19.326], [6.289, 9.001, 19.259], [6.248, 4.757, 22.994], [2.318, 4.627, 11.638], [4.499, 8.709, 23.359], [4.398, 2.396, 19.77], [4.499, 7.341, 21.888], [4.543, 4.863, 19.44], [2.744, 3.507, 21.408], [6.248, 6.225, 21.6], [9.751, 3.506, 21.411], [9.747, 4.756, 22.997], [2.746, 0.978, 21.603], [0.988, 1.35, 17.926], [4.495, 3.46, 23.359], [1.0, 8.706, 23.36], [4.518, 7.555, 19.728], [9.747, 6.226, 21.604], [2.578, 0.164, 18.444], [1.0, 3.459, 23.371], [0.997, 0.648, 23.421], [7.998, 0.652, 23.42], [7.492, 2.901, 14.417], [7.994, 5.904, 23.418], [6.255, 3.504, 21.411], [4.499, 0.65, 23.413], [9.833, 2.506, 17.606], [4.498, 2.091, 21.887], [6.255, 8.754, 21.405], [2.762, 2.17, 15.494], [0.997, 7.34, 21.886], [0.997, 5.902, 23.418], [7.998, 7.343, 21.886], [0.843, 6.336, 18.055], [1.018, 2.342, 19.724], [9.587, 7.669, 17.748], [0.021, 10.157, 18.124], [7.955, 7.531, 19.728], [9.748, 10.003, 22.991], [2.965, 8.955, 19.341], [4.56, 6.402, 15.879], [9.722, 5.114, 17.599], [2.75, 6.226, 21.604], [6.25, 10.006, 22.99], [9.75, 8.755, 21.404], [8.011, 2.419, 19.74], [6.263, 3.681, 19.24], [7.97, 4.912, 19.401], [0.997, 2.093, 21.895], [8.0, 2.095, 21.893], [2.747, 10.002, 22.99], [8.003, 3.46, 23.37], [8.806, 10.195, 16.01], [3.223, 8.091, 17.545], [2.747, 4.755, 22.995], [6.252, 0.977, 21.6], [5.961, 10.188, 17.576], [4.5, 5.903, 23.421], [8.001, 8.709, 23.361], [4.555, 6.313, 17.956], [2.747, 8.754, 21.403], [2.676, 5.432, 17.863], [5.851, 4.754, 14.876], [0.503, 9.095, 15.775], [4.635, 10.126, 19.683], [7.945, 1.09, 17.68], [2.554, 6.156, 14.725], [6.057, 2.391, 17.752], [4.112, 0.799, 16.154], [6.263, 7.618, 17.732], [2.708, 8.764, 14.421], [4.69, 8.995, 15.883], [7.637, 7.471, 11.257], [3.186, 0.739, 13.55], [1.072, 7.81, 19.593], [1.694, 3.865, 15.258], [-0.286, 10.533, 11.302], [-0.374, 4.554, 15.24], [0.894, 4.874, 19.524], [4.167, 2.928, 14.098]]}, "run_times": ["melt and quench of 2 cells with the learned potential PET-MAD, 64 runs (162 atoms): 2,109 to 5,651 s each on 4 vCPUs (AMD EPYC, Intel Xeon).", "r²SCAN relaxation, 128 runs (162 atoms): 99 to 1,797 s each on 16 vCPUs (AMD EPYC, Intel Xeon).", "HSE06 single point, 4 runs (162 atoms): 420 to 709 s each on 16 vCPUs (AMD EPYC)."]}